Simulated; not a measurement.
{"property": "adsorption energy beyond DFT", "adsorbate": "HfCl4", "adsorbate_name": "hafnium tetrachloride", "adsorbate_formula": "Cl4Hf", "surface": "bare monoclinic HfO₂(001)", "series": ["Adsorption of compounds of Hf on bare monoclinic HfO₂(001), changing the ligands", "Adsorption of the compounds MCl4 on bare monoclinic HfO₂(001), changing the central atom M", "Adsorption of HfCl4 on bare HfO₂, changing its form and face", "Adsorption of HfCl4 on monoclinic HfO₂(001), changing how the surface is ended"], "definition": "The energy of the slab with one adsorbate, less those of the relaxed clean slab and the free adsorbate, so that a negative one means binding. It has no zero-point, thermal or spin–orbit term.", "slab": "The slab was cut from the bulk crystal, with 4 trilayers, of which the lowest is held. Its back is bare and relaxed. Its cell has 64 O and 32 Hf, and one adsorbate on one side, which is 0.95 per nm².", "structures": "A value beyond DFT is from single points on r²SCAN+rVV10's lattice and structures, and not at its own minimum. The structure with the adsorbate is the lowest found in which it stays whole, from poses that learned potentials proposed. Its Hf is bonded to 2 O of the surface; 2 of its Cl are each bonded to 1 Hf of the surface; 1 of its Cl is bonded to 2 Hf of the surface. Within the slab 2 Hf–O bonds opened and 1 Hf–O bond formed.", "methods": {"RPA": "Exact exchange and the RPA's correlation on PBEsol's orbitals, with PAW, cutoffs of 570 eV for the orbitals and 200 eV for the response, and the DFT code's own corrections for that cutoff and for the mesh. It takes the whole slab, without spin, in a cell 24 Å high, with the Γ point, and the free adsorbate in a box. rSE adds renormalised single excitations.", "the functionals": "Plane-wave PAW DFT, with a dipole correction and Gaussian smearing of 0.01 eV, extrapolated to none. r²SCAN+rVV10 relaxed the slabs at a cutoff of 570 eV with the Γ point. rev-vdW-DF2, RPBE-D3, HSE06-D3 and ωB97M-V are self-consistent single points on those structures, at 510 eV (570 for ωB97M-V). D3 is the dftd3 library's, with zero damping for RPBE and Becke–Johnson damping for HSE06. The free adsorbate is in a box, at Γ. The DFT code's cutoffs are the middle of a smooth edge, and its single points have its search for lower electronic states. The slab's runs have no spin, and that with the adsorbate was tested for a magnetic state."}, "known_errors": {"beyond DFT": "This sort of face and adsorbate is unchecked against measurements. Against 13 measured energies of small molecules on bare TiO₂, RPA+rSE erred by 0.23 eV (29%) on average, nearly all by binding too strongly, which missed our marks; RPA erred by 0.06 eV (8%) on average, which met our marks; r²SCAN+rVV10 erred by 0.14 eV (18%) in the same cases. rSE can overshoot in bonds to a metal with an empty d shell. In 76 adsorptions on covalent faces, mostly weak ones (with a median of 0.4 eV), correcting a cluster to CCSD(T) moved RPA+rSE by 0.03 eV (6%) on average, and the RPA alone lay 0.09 eV (17%) from the result. In tests of convergence alone, a finer mesh or a higher response cutoff moved the RPA by 0.01 eV (1%) on average.", "the functionals": "Against 25 measured energies of small molecules on bare MgO, TiO₂ and ZnO, r²SCAN+rVV10 passed our check. It missed them by 0.12 eV on average (20% of their mean), always binding too strongly, and changes between like cases by 0.08 eV (23%). The other methods' errors in the energies were 9% in rev-vdW-DF2, 17% in RPBE-D3, 24% in HSE06-D3 and 19% in ωB97M-V. None of those adsorbates had Cl or Hf, so this case counts as unchecked. In 76 adsorptions of molecules on silicon and, less often, its oxide and nitride, mostly weak ones, the mean differences from our values corrected to CCSD(T) were 8% (0.05 eV) for r²SCAN+rVV10, 10% for rev-vdW-DF2, 12% for ωB97M-V, 15% for RPBE-D3 and 17% for HSE06-D3. In 70 random cases, two searches that were at least as thorough as this one differed by over 0.05 eV in five (by up to 1.2 eV, or about 50%), and in a sixth only one of them found a minimum with the molecule whole. So a lower structure is missed in a few per cent or more. In 25 cases, 1.3 to 2 times the area moved the energy by 0.02 eV on average (1%), and 0.19 at most. In 27 cases on nine crystalline faces, a slab half as thick again moved it by 0.01 eV on average (1%) and 0.08 at most, but on rutile TiO₂(110) the thickness moved it by up to 0.3 eV (12%)."}, "notes": ["The energies here count from a higher, metastable form."], "doubts": ["Some of these results are doubtful; see the notes after them."], "adsorption_energy_eV": {"RPA+rSE": -4.39, "RPA": -4.22, "r²SCAN+rVV10": -4.39, "rev-vdW-DF2": -3.63, "RPBE-D3": -3.02, "HSE06-D3": -4.66, "ωB97M-V": -4.61}, "agreement": "All the methods agree on the sign.", "parts_of_RPA+rSE_eV": {"without_correlation": -2.53, "RPA_correlation": -1.69, "single_excitations": -0.17}, "structure": {"about": "In Å, from the slab's nearest atom, with z along the outward normal.", "cell_ang": [[10.179, 0.0, 0.0], [0.0, 10.368, 0.0], [0.0, 0.0, 31.0]], "adsorbate": ["Hf -0.74 1.37 1.23", "Cl -2.81 2.73 1.24", "Cl -0.91 0.80 3.50", "Cl -2.76 -0.26 0.35", "Cl 1.79 1.64 1.66"], "nearest_atoms_of_the_slab": ["O 0.00 0.00 0.00", "O -0.10 2.67 -0.16", "Hf 1.64 1.07 -0.85", "Hf -4.05 1.59 -0.99", "O -5.36 2.71 -0.18", "Hf -0.62 -1.43 -1.36", "O -4.44 -0.10 -2.20", "O -2.65 2.67 -1.85", "O -2.35 -2.46 -1.82", "O 3.27 0.03 -0.58", "O -2.18 5.31 -0.51", "O -4.89 -2.73 -0.25", "Hf -1.11 3.91 -1.40", "O -1.66 -0.35 -3.01", "O 2.40 2.67 -1.82", "Hf -5.89 -1.45 -1.44", "O 0.01 2.48 -2.86"]}, "notes_on_the_results": {"doubts": ["It counts as whole, but has 1 Hf–Cl bond stretched by over 18%, and so has gone part of the way to a reaction."]}, "run_times": ["the RPA on PBEsol's orbitals, in the DFT code, 2 runs (96 to 101 atoms): 47 to 48 s each on one H200.", "the RPA on PBEsol's orbitals, for the free adsorbate, in the DFT code (5 atoms): 23 s on one H100."]}